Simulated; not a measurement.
{"formula": "CuPO4", "space_group": "I-4", "property": "magnetic ground state among collinear orders", "method": {"name": "r²SCAN", "program": "dft", "known_error": "On insulators without a U in our tests, it told rightly whether a magnet has a net moment or is an antiferromagnet in 124 of 135, missed measured ordered moments by 0.4 μB on average, and gave an order to 9 of 22 that really have none. Its competing phases and elements may have used any of our builds. Put on one zero, their energies agreed within 0.13 meV per atom in nine of ten, but about one magnetic run in fifty ended in another state."}, "notes": ["In our tests on oxides and fluorides of Cu or Ag that is beyond divalent, the gap in r²SCAN was typically 45 to 65% narrower than HSE06's, which may itself be too wide."], "caution": "Some of these results are doubtful; see the notes after them.", "values": {"magnetic_order": "none", "kind_of_order_is_decided_in_this_method": true, "net_moment_μB_per_formula_unit": 0.0}, "structure": {"cell": {"a": 5.513, "c": 4.678}, "sites": [["Cu", "2a", 0, 0, 0], ["P", "2c", 0, 0.5, 0.25], ["O", "8g", 0.1219, 0.3052, 0.0619]], "relaxed_in": "r²SCAN", "starting_structure": "a calculated one from the Materials Project"}, "ground_state": {"method": "r²SCAN", "program": "dft", "energy_above_hull_meV_per_atom": 137}, "notes_on_the_results": {"notes": ["Another structure of this formula, one built by analogy with a form of AuPO₄, in space group C2/c, lies 64 meV per atom below the crystal.", "No lower state came from starting with parallel or opposed spins."]}}